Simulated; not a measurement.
{"formula": "Pr4Bi3", "space_group": "I-43d", "property": "surface energy and work function", "of": {"face": "(1 1 0)", "terminations": ["Bi, with Pr at 0.75 Å beneath it as cut", "Pr, with Bi at 0.11 Å beneath it as cut"]}, "method": {"name": "r²SCAN+rVV10 on a slab", "program": "our DFT code", "known_error": "In our r²SCAN tests on four faces of Fe and Ni, work functions were 0.25 to 1.0 eV too low, and Fe's mean surface energy matched measurement; other magnets' are untested."}, "notes": ["The slab was started in the crystal's magnetic order, and no other was tried at the face.", "The surface stress is rough: in our test on one face of a metal, it went from 0.8 to 1.9 N/m with the mesh and the thickness.", "The cut breaks 18.0 Pr–Bi (3.24 to 3.50 Å) and 6.0 Pr–Pr (3.75 Å) bonds per nm², for the two new faces together.", "The slab's two sides differ, so its energy and stress are their means, and any pair of numbers is in the order of the terminations.", "The slab is bare and stoichiometric. A learned potential (PET-OMat) chose its cut and starting positions, from which r²SCAN+rVV10 relaxed it, with its middle held. A reconstruction may have been missed, and no other thickness was tried.", "The values leave out spin–orbit coupling.", "The remaining notes are on the crystal's structure and ground state.", "Pr is calculated as trivalent, with its 4f electrons held in the core, so their moment and levels are left out. Its PAW file is pslibrary's, regenerated with an added f projector that was set by agreement with VASP.", "The ground state's values with spin–orbit coupling are our DFT code's without it, plus the changes that VASP finds in r²SCAN, since our DFT code can't add it with our PAW files that hold 4f electrons in the core."], "caution": "The crystal's structure or ground state is in some doubt; see the notes after the results.", "values": {"mean_surface_energy_J_per_m2": 1.0, "work_function_eV": [3.72, 3.15], "mean_tensile_surface_stress_averaged_over_directions_N_per_m": 0.4, "outer_atoms_move_out_from_slab_middle_A": [{"Bi": -0.13}, {"Pr": -0.16}]}, "structure": {"cell": {"a": 9.72}, "sites": [["Pr", "16c", 0.0708, 0.0708, 0.0708], ["Bi", "12a", 0.375, 0, 0.25]], "relaxed_in": "r²SCAN+rVV10", "starting_structure": "a calculated one from the Materials Project", "slab": {"atoms": 28, "thickness_A": 13.7, "surface_cell": {"a": 8.42, "b": 8.42, "gamma": 109.5}}}, "ground_state": {"method": "r²SCAN+rVV10", "program": "our DFT code", "energy_above_hull_meV_per_atom": 23, "magnetic_order_without_4f_moments": "ferromagnetic"}, "notes_on_the_results": {"notes": ["Another cut of this face gives 1.0 J/m², as the mean of its two sides.", "Another cut of this face gives 1.07 J/m².", "The remaining notes are on the crystal's structure and ground state.", "DFT often gives a metal weak moments, outside its 4f shells, that the real one lacks, so this one's may not be real. In the real crystal, ordered 4f spins can induce such weak moments, and set their order."]}, "run_times": {"this_property": ["The learned potential PET-OMat, first guess at the structure, which DFT may not use (14 atoms): 11 s on 4 vCPUs (Intel Xeon).", "The learned potential PET-OMat, screening and relaxations of candidate slabs, 3 runs (at most 96 atoms): from 50 s (1 face) to 1.9 min (8 faces) on 16 vCPUs (AMD EPYC), summing to 3.9 min.", "Our DFT code, r²SCAN+rVV10 relaxation in a fixed cell, 5 runs (spin-polarised, cell with vacuum): from 3.3 min (28 atoms, 25 k-points, 6 steps) to 19 min (42 atoms, 16 k-points, 5 steps) on 16 vCPUs, summing to 41 min.", "Our DFT code, r²SCAN+rVV10 relaxation in a fixed cell, 3 runs (spin-polarised, cell with vacuum): from 7.1 min (84 atoms, 8 k-points, 6 steps) to 22 min (84 atoms, 9 k-points, 6 steps) on 32 vCPUs, summing to 38 min.", "Our DFT code, r²SCAN+rVV10 single point, 13 runs (spin-polarised): from 2.7 min (14 atoms, 504 k-points) to 17 min (42 atoms, 36 k-points, cell with vacuum) on 16 vCPUs, summing to 1.8 h.", "Our DFT code, r²SCAN+rVV10 single point, 3 runs (84 atoms, spin-polarised, cell with vacuum): from 6.3 min (18 k-points) to 11 min (16 k-points) on 32 vCPUs, summing to 23 min.", "Together these used 74 vCPU-hours.", "These runs were for 8 cuts of its faces together."]}}